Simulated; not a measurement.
{"formula": "Ca6Bi2AsP", "space_group": "P2_1/c", "property": "refractive index and optical absorption", "method": {"name": "r²SCAN with spin–orbit coupling, by independent particles, with the shift that would give HSE06's gap without the coupling, and without excitons, local fields or phonons", "program": "dft", "known_error": "In our tests it missed 15 measured gaps of compounds of Tl, Pb or Bi by 0.4 eV on average, mostly too low, and eight refractive indices were 4% too high."}, "notes": ["Each transition is smeared by 0.1 eV, which limits how well an onset is placed.", "The remaining notes are on the crystal's structure and ground state.", "Without spin–orbit coupling, the gap in r²SCAN+rVV10 of a compound of Pb, Bi or Po can be far wider than the real one, as it is in PbTe and Bi₂Te₃.", "With spin–orbit coupling a gap in r²SCAN+rVV10 is usually too narrow, so it needn't be nearer the real one than the gap without."], "structure": {"cell": {"a": 7.514, "b": 7.875, "c": 13.065, "beta": 125.12}, "sites": [["Ca", "4e", 0.1447, 0.0444, 0.2525], ["Ca", "4e", 0.2504, 0.6944, 0.054], ["Ca", "4e", 0.3635, 0.1993, 0.0547], ["Bi", "4e", 0.2678, 0.0653, 0.7499], ["As", "2a", 0, 0, 0], ["P", "2d", 0.5, 0, 0.5]], "relaxed_in": "r²SCAN+rVV10", "starting_structure": "a calculated one from the Alexandria database"}, "values": {"refractive_index_at_long_wavelengths": 3.05, "electronic_permittivity": 9.3, "refractive_index_at_589_nm": 3.96, "refractive_index_at_589_nm_by_polarisation": {"along b": 3.94, "at 7° from a": 3.94, "nearly perpendicular to the ab plane": 4.02}, "birefringence_at_long_wavelengths": 0.087, "birefringence_at_589_nm": 0.08, "abbe_number": null, "onset_of_direct_absorption_at_1_per_μm_eV": 1.28, "onset_above_band_gap_eV": 0.19, "onset_of_direct_absorption_at_10_per_μm_eV": 1.85, "direct_absorption_at_589_nm_per_μm": 23, "efficiency_of_an_ideal_solar_cell_0.5_μm_thick_by_direct_absorption_percent": 28.9}, "ground_state": {"method": "r²SCAN+rVV10", "program": "dft", "energy_above_hull_meV_per_atom": 6, "magnetic_order": "none"}, "notes_on_the_results": {"notes": ["Every transition is moved up by 0.03 eV, which without the coupling would make the least direct gap 1.37 eV, as in HSE06. The coupling narrows r²SCAN's least direct gap by 0.28 eV, to 1.06 eV, which the shift makes 1.09 eV. It narrows r²SCAN's band gap by 0.28 eV, and the same change turns the 1.37 eV in HSE06 into 1.09 eV.", "Some polarisation reaches 1 per μm at 1.20 eV, and at 1.37 eV all of them do, a spread of 0.16 eV. The first polarisation lies along b and the last at 46° from c, 90° apart.", "Up to 8 eV, the mean ε₂, smoothed, has a peak of 12 at 2.5 eV.", "Light of 589 nm lies above the direct gap, so the index there is the real part of a complex one, which we haven't tested and which can change fast with the wavelength. The mean index doesn't rise from 656 nm to 486, where it is 3.99 and 3.37, so it has no Abbe number.", "Sunlight (AM1.5G) offers 44.3 mA/cm² above the band gap of 1.09 eV, of which a film 500 nm thick on a mirror, with no reflection at its front, absorbs 39.3. With only the radiative loss of a perfect absorber with that gap, a film's efficiency would be 28.9%.", "Without the coupling, by the same functional and shift, absorption would reach 1 per μm at 1.57 eV, which is 0.20 eV above its band gap of 1.37 eV; the spread between polarisations would be 0.21 eV; at 589 nm the absorption would be 11 per μm and the index 4.14; a film's efficiency would be 28.7%."]}, "run_times": {"this_property": ["r²SCAN single point (20 atoms, 18 k-points): 19 s on 4 vCPUs (AMD EPYC).", "r²SCAN single point (20 atoms, 72 k-points): 20 s on 16 vCPUs (AMD EPYC).", "r²SCAN single point with band energies (20 atoms, 18 k-points, bands at 53 k-points): 23 s on 16 vCPUs (AMD EPYC).", "r²SCAN single point with band energies (20 atoms, 18 k-points, bands at 5 k-points): 26 s on 4 vCPUs (AMD EPYC).", "HSE06 single point with band energies (20 atoms, 24 k-points, bands at 4 k-points): 53 s on 32 vCPUs (AMD EPYC).", "r²SCAN+SOC single point with band energies (20 atoms, 18 k-points, with a search for the band edges over many further k-points): 39 s on 16 vCPUs (AMD EPYC).", "r²SCAN+SOC single point with independent-particle optics (20 atoms, 36 k-points, 288-point k-mesh for the optics, 340 empty bands): 53 min on 32 vCPUs (AMD EPYC).", "r²SCAN single point with independent-particle optics (20 atoms, 36 k-points, 288-point k-mesh for the optics, 170 empty bands): 4.8 min on 16 vCPUs (AMD EPYC).", "r²SCAN single point with independent-particle optics (20 atoms, 36 k-points, 170 empty bands): 30 min on 4 vCPUs (AMD EPYC).", "Together these used 33 vCPU-hours."]}}